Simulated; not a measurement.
{"formula": "LaY7O12", "space_group": "C2/c", "property": "point defect", "of": {"defect": "interstitial O"}, "method": {"name": "r²SCAN supercell at one k-point, searched from several starting structures in PBEsol, relaxed in VASP, given its energies by single points in our DFT code, corrected for its size, and set against HSE06's band edges", "program": "VASP 6.6.1 for the supercells' structures, with our DFT code for their energies, our DFT code for the band edges and the permittivity, and pydefect 0.10.1 for the correction", "known_error": "This sort of defect wasn't checked systematically, but donors' levels deeper than 0.1 eV were 0.4 eV from measured ones on average, and anion vacancies' 0.6 eV; formation energies were 0.5 eV off for Schottky and Frenkel pairs, nearly all in halides, and a like calculation of neutral oxygen vacancies was 0.8 eV off. All those tests but the oxygen vacancies' had VASP's energies for the supercells, and not our DFT code's. The cells weren't relaxed again in our DFT code, which would usually change the energies only slightly. A capture's relaxation and emission peak are more sensitive to that."}, "notes": ["Charges from +2 to −2 were calculated, in a supercell of 80 atoms whose images lie 10.7 Å apart. There, at one mean-value k-point, away from Γ, VASP relaxed 16 defect structures with PBEsol, and then, with r²SCAN, the best at each charge that the defect held. A relaxation stops, often at its first step in the second functional, once it is predicted to gain under 4 meV more in the first or 8 meV in the second, and that gain is counted. One that runs out of steps may have up to 50 meV left. The size correction (after Kumagai and Oba) uses a static permittivity of 13.7 to 13.8 by axis.", "Each charge's spin was chosen in PBEsol, at a k-point that splits degenerate levels, so a higher one may be the true one. Only its likeliest places were calculated, so a lower one may have been missed. Only the nearest neighbours are listed, so longer bonds may be left out. HSE06 often makes so wide a gap too narrow, by a few tenths of an eV or, in the widest, by over 2 eV, so levels may lie further from one edge or both than is given, and one just inside the true gap may be missed. The edges' error also passes into the formation energies of charged states, and of those with a shallow or localised carrier.", "The remaining notes are on the crystal's structure and ground state.", "The gap in r²SCAN is typically 20 to 30% too narrow, by our tests."], "caution": "Some of these results are doubtful; see the notes after them.", "values": {"host_band_gap_eV": 5.57, "stable_charges": [1, 0, -2], "transition_levels": [{"charges": "+1/0", "above_valence_band_eV": 0.82, "below_conduction_band_eV": 4.75}, {"charges": "0/-2", "above_valence_band_eV": 1.89, "below_conduction_band_eV": 3.68}], "formation_energy_with_fermi_level_at_valence_band_top_eV": {"+1": 0.94, "0": 1.75, "-1": 3.81, "-2": 5.52}, "formation_energy_with_fermi_level_in_mid_gap_eV": -0.04, "growth_for_these_energies": {"favours_the_defect": "most", "chemical_potentials_from_elements_at_0_K_eV": {"O": -1.1}, "in_equilibrium_with": ["the phases into which the crystal would decompose, in its place", "O₂ gas at 1000 K and 1 bar"]}, "opposite_growth": {"chemical_potentials_from_elements_at_0_K_eV": {"O": -6.14}, "in_equilibrium_with": ["the phases into which the crystal would decompose, in its place", "elemental La", "solid Y₂O₃ from the Materials Project"], "adds_to_formation_energy_eV": 5.04}, "unpaired_electrons": {"+1": 1, "0": 0, "-2": 0}, "capture_of_a_carrier": {"charge_before": 0, "captures": "electron", "zero_phonon_line_eV": 3.52, "relaxation_energy_eV": null, "mean_phonon_energy_meV": null, "huang_rhys_factor": null, "classical_barrier_to_nonradiative_capture_eV": null, "emission_peak_if_radiative_eV": null, "emission_width_at_300_K_eV": null}}, "structure": {"cell": {"a": 15.083, "b": 10.706, "c": 10.697, "beta": 134.75}, "sites": [["La", "4a", 0, 0, 0], ["Y", "4b", 0, 0.5, 0], ["Y", "4e", 0, 0.2235, 0.25], ["Y", "4e", 0, 0.7151, 0.25], ["Y", "8f", 0.2194, 0.2513, 0.721], ["Y", "8f", 0.2463, 0.4982, 0.5269], ["O", "8f", 0.0967, 0.3718, 0.4577], ["O", "8f", 0.1067, 0.1333, 0.7555], ["O", "8f", 0.1278, 0.3584, 0.0296], ["O", "8f", 0.1333, 0.1453, 0.2381], ["O", "8f", 0.1407, 0.404, 0.7699], ["O", "8f", 0.1463, 0.107, 0.5146]], "relaxed_in": "r²SCAN", "starting_structure": "an ordered model of a disordered alloy, made by putting other elements into a structure from the Materials Project or the Crystallography Open Database and relaxing it with the learned potential PET-OMat"}, "ground_state": {"method": "r²SCAN", "program": "our DFT code", "energy_above_hull_meV_per_atom": 13, "magnetic_order": "none"}, "notes_on_the_results": {"notes": ["Aligned by the mean electrostatic potential, HSE06's valence-band top lies 0.72 eV below r²SCAN's, and its conduction-band bottom 0.23 eV above r²SCAN's, whose gap is 4.61 eV with the supercell's settings. Unless it is said below, a deep level stays put while those edges move, so its depth changes by that edge's shift.", "The formation energies and levels are from single points in our DFT code with r²SCAN, at the same k-point, on the structures that VASP relaxed: the perfect cell's and the defect's at charges of +2, +1, 0, −1 and −2. The elements' energies are our DFT code's too, as the chemical potentials are. The structures, the spins, the orbitals that decide which states count and the relaxation that follows a capture are VASP's. So are r²SCAN's own gap and band edges above.", "The level (0/−2) takes more than one electron at once (negative U), and there the charge −1 lies 0.17 eV higher.", "At a charge of −2, it has 3 Y at 2.22 Å, 1 La at 2.33 Å and 3 O at 2.60 to 2.65 Å. At a charge of 0, it has 1 O at 1.51 Å. At a charge of +1, with one unpaired electron and 64% of the atoms' spin on three O, it has 1 O at 1.44 Å.", "These energies put the crystal 13 meV per atom above its competing phases of other formulas, which is within the functional's error, so it is taken as level with them, which narrows the chemical potentials' range or fixes them. From its element at 0 K, whatever else that would form, it costs 1.10 eV less.", "At a charge of 0 the defect can capture an electron from the conduction-band bottom, which frees 3.52 eV. The energy that the atoms then give to phonons is uncertain, since before they move the captured carrier may lie partly in a band, so it isn't given, and nor is what follows from it. Any error in HSE06's gap passes into these energies. This capture is at the level (0/−1), 2.05 eV above the valence-band top and 3.52 eV below the conduction-band bottom. That isn't among the levels above, since the state at a charge of −1 misses being stable by 0.17 eV where it comes nearest. In that state, with one unpaired electron and 84% of the atoms' spin on two O, it has 4 O at 2.27 to 2.73 Å, 3 Y at 2.28 to 2.39 Å and 1 La at 2.48 Å.", "Much of the conduction-band bottom lies on La, whose 4f levels r²SCAN misplaces, so the defect's levels are less sure than usual.", "With the Fermi level at the valence-band top, the formation energy is 2.08 eV at a charge of +2. By these runs that charge is never stable, and in a larger cell the defect may not keep it.", "O₂ is taken as no richer than at 1000 K and 1 bar, and all else is at 0 K. With the Fermi level less than 2.81 eV below the conduction-band bottom its energy is below zero, so it would form until it had pushed the Fermi level back."]}, "run_times": {"this_property": ["Our DFT code, r²SCAN single point (40 atoms, 24 k-points): 9 s on 16 vCPUs (AMD EPYC).", "Our DFT code, r²SCAN single point, 6 runs (1 k-point): from 18 s (80 atoms) to 2.1 min (81 atoms, spin-polarised, charged cell) on 4 vCPUs (Intel Xeon), summing to 4.7 min.", "Our DFT code, HSE06 single point with band energies (40 atoms, 2×2×2 k-mesh, bands at 3 k-points): 4.6 min on 16 vCPUs (AMD EPYC).", "Our DFT code, r²SCAN single point with band energies (40 atoms, 32 k-points, bands at 4 k-points): 17 s on 16 vCPUs (AMD EPYC).", "Our DFT code, r²SCAN DFPT Γ-point phonons, permittivity and Born charges with their ground state (40 atoms, 24 k-points, further k-points of its own for the field's response): 3.0 min on 16 vCPUs (AMD EPYC).", "pydefect, finite-size charge corrections, 16 runs: 2 to 3 s each on 4 vCPUs, summing to 35 s.", "Its runs, timed or not, include those on the perfect crystal, and any on an element, but not those behind its hull of competing phases."]}}